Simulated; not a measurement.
{"formula": "Y3RuCu2", "space_group": "P4/mmm", "property": "Bader charges", "method": {"name": "r²SCAN, with Bader's analysis of the density", "program": "our DFT code", "known_error": "In our tests on over 100 crystals, our DFT code's and VASP's mean charges of an element differed by 0.01 e in the median, and by about 0.3 e at most, in perchlorates, where our DFT code's match a calculation with all the electrons."}, "notes": ["A Bader charge is not an oxidation state: in a salt it's usually smaller, and in an alloy it also counts how the atoms share the space.", "Our own script averages the atoms' charges, and gives any maximum of the density on a bond between two like atoms of a non-metal or metalloid to those atoms.", "Electrons between the atoms, as in an electride, count as an atom's unless the density has a maximum there."], "values": {"mean_charges_e": {"Y": 1.51, "Ru": -1.8, "Cu": -1.37}, "mean_basin_volumes_Å3": {"Y": 15.9, "Ru": 26.6, "Cu": 24.1}}, "structure": {"cell": {"a": 3.431, "c": 10.397}, "sites": [["Y", "1a", 0, 0, 0], ["Y", "2g", 0, 0, 0.3405], ["Ru", "1d", 0.5, 0.5, 0.5], ["Cu", "2h", 0.5, 0.5, 0.168]], "relaxed_in": "r²SCAN", "starting_structure": "a calculated one from the Alexandria database"}, "ground_state": {"method": "r²SCAN", "program": "our DFT code", "energy_above_hull_meV_per_atom": 6, "magnetic_order": "none"}, "run_times": {"this_property": ["Our DFT code, r²SCAN single point with Bader charges (6 atoms, 726 k-points): 18 s on 4 vCPUs (AMD EPYC)."]}}